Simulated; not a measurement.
{"formula": "MoN2", "space_group": "P6_3/mmc", "property": "point defect", "of": {"defect": "O on N's site"}, "method": {"name": "DD-RSH-CAM supercell at one k-point, with the atoms held where r²SCAN left them after a search in PBEsol, and corrected for its size", "program": "VASP 6.6.1, with our DFT code for the band gap and the permittivities, our DFT code for the step to the valence-band top, and pydefect 0.10.1 for the correction", "known_error": "Seventeen donors' levels were 0.19 eV from measured ones on average, but the six deeper than 0.1 eV were 0.4 off and the worst 1.7. Any check of this hybrid's levels against measurement, here or in the notes, used r²SCAN's step from the supercell's highest filled level to the valence-band top. None was repeated with the hybrid's own step, which is used here. That step is calculated in our DFT code, and is taken to be the same in VASP."}, "notes": ["Charges from +3 to −1 were calculated, in a supercell of 72 atoms whose images lie 9.7 Å apart. There, at one mean-value k-point, away from Γ, VASP relaxed 15 defect structures with PBEsol, and then, with r²SCAN, the best at each charge that the defect held. A relaxation stops, often at its first step in the second functional, once it is predicted to gain under 4 meV more in the first or 8 meV in the second, and that gain is counted. One that runs out of steps may have up to 50 meV left. The size correction (after Kumagai and Oba) uses a static permittivity of 13.0 to 17.4 by axis.", "Only the nearest neighbours are listed, so longer bonds may be left out.", "The remaining notes are on the crystal's structure and ground state.", "The gap in r²SCAN is typically 20 to 30% too narrow, by our tests."], "caution": "Some of these results are doubtful; see the notes after them.", "values": {"host_band_gap_eV": 1.47, "stable_charges": [1, 0, -1], "transition_levels": [{"charges": "+1/0", "above_valence_band_eV": 0.63, "below_conduction_band_eV": 0.83}, {"charges": "0/-1", "above_valence_band_eV": 0.8, "below_conduction_band_eV": 0.66}]}, "structure": {"cell": {"a": 2.912, "c": 7.715}, "sites": [["Mo", "2c", "1/3", "2/3", 0.25], ["N", "4e", 0, 0, 0.0893]], "relaxed_in": "r²SCAN", "starting_structure": "a calculated one from the Open Quantum Materials Database"}, "ground_state": {"method": "r²SCAN", "program": "our DFT code", "energy_above_hull_meV_per_atom": 32, "magnetic_order": "none"}, "notes_on_the_results": {"notes": ["VASP then ran DD-RSH-CAM on three of the defect's structures and on the perfect cell, with the atoms held. Those are the states that were stable in r²SCAN or might become so, and the hybrid hasn't tested any other charge. The valence-band top is the perfect cell's highest level, moved by DD-RSH-CAM's own step from its k-point to the true top, and the gap of 1.5 eV is DD-RSH-CAM's by our DFT code. The step from the perfect cell's highest filled level to the valence-band top is 0.59 eV, by two DD-RSH-CAM runs in our DFT code on r²SCAN's structures: the perfect supercell at its one k-point, and the crystal's own cell on a k-mesh. Having only one k-point shifts that level, usually downwards through the exact exchange, and counting the step from it cancels that error. DD-RSH-CAM's share of exact exchange falls from 100% at short range to 6% at long range, which is the inverse of the crystal's electronic permittivity, and is half way between at 0.3 Å. Where a band edge is made of d levels whose shell isn't full, DD-RSH-CAM's gap can be far too wide: by 1 to 3 eV in the monoxides from MnO to NiO (Liu et al., 2020, J. Phys.: Condens. Matter 32, 015502). In our tests it is 0.7 eV too wide in TiO₂, whose shell is empty, and in LiCoO₂, whose cobalt has no moment, it is 6.5 eV where HSE06 gives 4.2.", "As the Fermi level rises through the gap, the defect's charge goes from +1 to 0, then −1. (+1/0) lies 0.63 eV above the valence-band top and 0.83 eV below the conduction-band bottom. (0/−1) lies 0.80 eV above the valence-band top and 0.66 eV below the conduction-band bottom.", "Counting from the valence-band top, the study from r²SCAN's energies, in HSE06's gap of 1.6 eV, has (+1/0) at 0.79 eV; (0/−1) at 1.01 eV. That puts (+1/0) 0.79 eV and (0/−1) 0.57 eV below HSE06's conduction-band bottom.", "At a charge of +1, it has 1 N at 1.44 Å, where N had 1 N at 1.38 Å. At a charge of 0, with one unpaired electron and 54% of the atoms' spin on one N and one O, it has 2 N at 1.90 to 2.30 Å and 3 Mo at 1.99 Å, where N had 2 N at 1.38 to 2.48 Å and 3 Mo at 2.09 Å. At a charge of −1, it has 3 Mo at 1.96 Å and 2 N at 2.00 to 2.26 Å, where N had 1 N at 1.38 Å and 3 Mo at 2.09 Å, and lies 0.3 Å off the site.", "At a charge of −1, DD-RSH-CAM leaves a force of 0.7 eV/Å, net of any in the perfect cell, on an atom, so that state might gain up to some tenths of an eV by relaxing.", "The charge 0 is stable by only 0.09 eV, which is within this method's error, so it may not be stable at all."]}, "run_times": {"this_property": ["Our DFT code, r²SCAN DFPT permittivity and Born charges with their ground state (6 atoms, 484 k-points, further k-points of its own for the field's response): 18 s on 4 vCPUs (AMD EPYC).", "Our DFT code, RPA@r²SCAN dielectric matrix at one q-point with its ground state (6 atoms, 9 k-points, 508 empty bands, 150 eV screening cutoff): 5 s on 4 vCPUs (Intel Xeon).", "Our DFT code, DD-RSH-CAM single point (6 atoms, 324 k-points): 8 s on 16 vCPUs (AMD EPYC).", "Our DFT code, r²SCAN single point (6 atoms, 192 k-points): 5 s on 4 vCPUs (AMD EPYC).", "Our DFT code, HSE06 single point (6 atoms, 324 k-points): 10 s on 16 vCPUs (AMD EPYC).", "Our DFT code, r²SCAN single point with band energies (6 atoms, 400 k-points, bands at 4 k-points): 5 s on 4 vCPUs (AMD EPYC).", "Our DFT code, r²SCAN DFPT Γ-point phonons, permittivity and Born charges with their ground state (6 atoms, 484 k-points, further k-points of its own for the field's response): 13 s on 16 vCPUs (AMD EPYC).", "pydefect, finite-size charge corrections, 16 runs: 2 to 3 s each on 4 vCPUs (Intel Xeon), summing to 33 s.", "Our DFT code, DD-RSH-CAM single point of the perfect supercell for the step to the valence-band top (72 atoms, 1 k-point): 99 s on 16 vCPUs (Intel Xeon).", "Our DFT code, DD-RSH-CAM single point with band edges for the step to the valence-band top (6 atoms, 400 k-points): 34 s on 16 vCPUs (Intel Xeon).", "Its runs, timed or not, include those on the perfect crystal, and the semilocal search for the defect's structures."]}}